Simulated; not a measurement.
{"formula": "SrMg6Ag6", "space_group": "Immm", "property": "Bader charges", "method": {"name": "r²SCAN, with Bader's analysis of an all-electron density by linearised augmented plane waves (LAPW), on the structure that was relaxed by PAW", "program": "The DFT code, after a first analysis in the DFT code", "known_error": "LAPW is used since a first analysis by PAW showed a very flat density between the atoms. There a small change of the density can create, remove or multiply the electrons outside the atoms, and the DFT code warns that even a small error or strain can change an atom's charge by over 1 e. We give no figure for LAPW's own error, and these values are for one functional, one volume and one k-mesh, and for its default basis. A larger basis can still change or remove a faint maximum."}, "notes": ["Sites are numbered by element in the order of the structure's list, and are given only where an element's atoms differ by 0.05 e or more.", "A Bader charge is not an oxidation state: in a salt it's usually smaller, and in an alloy it also counts how the atoms share the space.", "Our own script averages the atoms' charges, and gives any maximum of the density on a bond between two like atoms of a non-metal or metalloid to those atoms.", "Electrons between the atoms, as in an electride, count as an atom's unless the density has a maximum there."], "structure": {"cell": {"a": 5.573, "b": 9.668, "c": 9.959}, "sites": [["Sr", "2a", 0, 0, 0], ["Mg", "4g", 0, 0.3463, 0], ["Mg", "4i", 0, 0, 0.3517], ["Mg", "4j", 0.5, 0, 0.2045], ["Ag", "4h", 0, 0.2749, 0.5], ["Ag", "8k", 0.25, 0.25, 0.25]], "relaxed_in": "r²SCAN", "starting_structure": "a calculated one from the Alexandria database"}, "values": {"mean_charges_e": {"Sr": 1.31, "Mg": 1.24, "Ag": -1.45}, "charges_of_unlike_sites_e": {"Mg1": 1.1, "Mg2": 1.27, "Mg3": 1.36, "Ag1": -1.25, "Ag2": -1.54}, "mean_basin_volumes_Å3": {"Sr": 20.5, "Mg": 10.0, "Ag": 31.1}, "electrons_outside_the_atoms_per_formula_unit": 0.09}, "ground_state": {"method": "r²SCAN", "program": "dft", "energy_above_hull_meV_per_atom": 51, "magnetic_order": "none"}, "notes_on_the_results": {"notes": ["The density has maxima away from the nuclei, whose 0.09 electrons per formula unit belong to no atom.", "The cell's one such maximum is faint: on the way to a nearby nucleus the density falls by only 0.036%. The charges of a formula unit's atoms add up to the electrons outside the atoms, and so depend on it too.", "A run by PAW on the same build, with a cutoff of 700 eV, has 0.08 electrons per formula unit outside the atoms, and the same charges within 0.01 e."]}, "run_times": {"this_property": ["r²SCAN single point with Bader charges (13 atoms, 375 k-points): 31 s on 16 vCPUs (Intel Xeon).", "r²SCAN all-electron LAPW single point with Bader charges (13 atoms, 375 k-points): 6.3 min on 4 vCPUs (Intel Xeon).", "r²SCAN single point with Bader charges (13 atoms, 375 k-points, 700 eV cutoff): 82 s on 4 vCPUs (Intel Xeon).", "Together these used 39 vCPU-minutes."]}}